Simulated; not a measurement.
{"formula": "SrNbO3", "space_group": "Imma", "property": "band gap", "method": {"name": "HSE06, without phonons or spin–orbit coupling", "program": "dft", "known_error": "In our tests HSE06 closed several narrow gaps, of up to 0.3 eV, and an optical one of 0.75 eV. A zero can also be false where the real crystal has a lower symmetry."}, "notes": ["The calculation keeps the crystal's symmetry, so it could miss a gap that needs orbitals or charges to order, or atoms to pair.", "The remaining notes are on the crystal's structure and ground state.", "A measured crystal that otherwise matches it is reported with a distortion to a lower symmetry, which the calculated one lacks."], "structure": {"cell": {"a": 5.696, "b": 8.038, "c": 5.721}, "sites": [["Sr", "4e", 0, 0.25, 0.498], ["Nb", "4a", 0, 0, 0], ["O", "4e", 0, 0.25, 0.958], ["O", "8g", 0.25, 0.0217, 0.25]], "relaxed_in": "r²SCAN", "starting_structure": "a calculated one from the Open Quantum Materials Database"}, "values": {"band_gap_eV": 0.0}, "ground_state": {"method": "r²SCAN", "program": "dft", "energy_above_hull_meV_per_atom": 1, "band_gap_eV": 0.0, "magnetic_order": "none"}, "run_times": {"this_property": ["HSE06 single point with band energies (10 atoms, 5×5×5 k-mesh, bands at 7 k-points): 15 s on 16 vCPUs (AMD EPYC).", "HSE06 single point (10 atoms, 5×5×5 k-mesh): 12 s on 16 vCPUs (AMD EPYC).", "Together these used 7.2 vCPU-minutes."]}}